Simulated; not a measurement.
{"title": "Na dissolved in Ta₂N", "series": ["Guests in Ta₂N, between the sites", "Guests in Ta₂N, on the Ta site", "Na in conducting nitrides, between the sites", "Na in conducting nitrides, on a metal's site"], "method": "Plane-wave PAW DFT in our DFT code, in a neutral periodic cell of the ideal crystal, of fixed size, at 0 K, with no zero-point energy or spin–orbit coupling. The learned potential PET-OMat-S 1.0 proposed starting structures, and gives none of the values. r²SCAN relaxed them with quicker settings: a 2×2×2 k-mesh, a smearing of 0.2 eV, coarser grids, larger cores for a host's late metals, and plane waves that fade out around 390 eV. r²SCAN's energies are single points at those structures, on a 6×6×6 mesh (interpolated from a coarser one) with that cutoff at 510 eV and a search for lower electronic and magnetic states, and are extrapolated from a smearing of 0.1 eV to none. PBEsol, RPBE and optB86b-vdW gave single points on the coarse mesh, with spin only where r²SCAN has moments and with those structures stretched to each one's own lattice, and take r²SCAN's correction for the mesh. Tantalum has 13 valence electrons.", "definitions": "A solution energy is that of putting one guest atom in the crystal, and is positive where that costs energy. The guest comes from body-centred cubic Na. A removed host atom goes to a reservoir at either of two limits. Each is where the host meets that pure element (body-centred cubic Ta; N₂ gas) or, if that comes first, where the other element's vacancies cost nothing. Each method has its own limits, which are named as in r²SCAN. These are outer bounds, which ignore antisites, the host's other compounds and any that the guest would form. A relaxation volume is by how much the defect would swell the crystal at a fixed shape (which the bulk modulus also assumes), from the cell's pressure. The strain energy is roughly what that swelling would take off the solution energy, and hasn't been taken off. A route's highest saddle includes the making of any vacancy, and so is its activation energy in equilibrium, along its easiest direction. Routes and sites that aren't listed aren't compared, and may be lower.", "known_errors": "These solution energies haven't been checked against measurements. Interstitials' barriers in compounds haven't been checked against measurements. In compounds, activation energies were on average 51% off the measured ones, and 9 of 10 were too high. That misses our mark for the values. In tests, a final mesh 1.6 times as dense moved 9 solution energies by 0.03 eV on average (0.9% of their size, and 0.06 eV at most). Cells of twice the size moved 15 solution energies by 0.05 eV on average (1.4% of their size, and 0.19 eV at most). VASP in our DFT code's place moved 9 solution energies by 0.01 eV on average (0.3% of their size, and 0.03 eV at most).", "host": {"name": "Ta₂N", "structure": "ε-Fe₂N type, a hexagonal metal with half its octahedral holes filled", "space_group": "P-31m (162)", "r²SCAN lattice constants, Å": [5.29, 5.29, 4.931], "r²SCAN bulk modulus, GPa": 298, "supercell": "108 sites, at least 11.67 Å from their images", "formation energy, eV per atom": {"r²SCAN": -1.03, "PBEsol": -1.06, "RPBE": -0.78, "optB86b-vdW": -1.03}, "r²SCAN mean Bader charges, e": {"Ta": 0.93, "N": -1.86}, "r²SCAN chemical potentials, in eV from the pure elements'": {"Ta-rich": {"Ta": 0.0, "N": -3.09}, "N-rich": {"Ta": -1.54, "N": 0.0}}}, "sites": {"on the Ta site": {"solution energy, eV": {"against pure Ta": {"r²SCAN": 2.32, "PBEsol": 2.58, "RPBE": 2.39, "optB86b-vdW": 2.41}, "Ta-rich": {"r²SCAN": 2.32, "PBEsol": 2.58, "RPBE": 2.39, "optB86b-vdW": 2.41}, "N-rich": {"r²SCAN": 0.77, "PBEsol": 0.99, "RPBE": 1.21, "optB86b-vdW": 0.86}}, "agreement": "r²SCAN, PBEsol, RPBE and optB86b-vdW put its value against pure Ta from 2.32 to 2.58 eV, a spread of 11% of r²SCAN's value.", "in r²SCAN": {"guest's nearest atoms' distances, Å": {"N": [2.22, 2.24, 2.24]}, "guest's Bader charge, e": 0.78, "guest's Bader volume, Å³": 6.4, "guest's moment, μB": 0.0, "relaxation volume, Å³": 1.1, "those distances in the perfect crystal, Å": {"N": [2.14, 2.16, 2.16]}, "guest's distance from the site, Å": 0.01, "largest move of a host atom, Å": 0.1, "strain energy of the fixed cell, eV": 0.0, "atoms around the guest (x y z from it, Å)": "N 1.83 0.00 1.27; N -0.90 1.60 -1.29; N -0.90 -1.60 -1.29; Ta 0.88 1.51 2.40; Ta 0.88 -1.52 2.40; Ta -1.77 0.00 -2.44; Ta -2.61 1.54 -0.01; Ta -2.61 -1.54 -0.01; Ta 2.65 1.53 0.03; Ta 2.65 -1.53 0.03; Ta 0.00 3.08 -0.04; Ta 0.00 -3.08 -0.04; Ta 0.83 1.56 -2.53; Ta 0.83 -1.56 -2.53; Ta -1.81 0.00 2.51"}}, "added, as an interstitial": {"solution energy, eV": {"r²SCAN": 8.72, "PBEsol": 8.73, "RPBE": 8.75, "optB86b-vdW": 8.44}, "agreement": "r²SCAN, PBEsol, RPBE and optB86b-vdW put it from 8.44 to 8.75 eV, a spread of 4% of r²SCAN's value.", "in r²SCAN": {"form": "The guest lies off the sites, 1.83 Å from the nearest.", "guest's nearest atoms' distances, Å": {"Ta": [2.31, 2.35, 2.35, 2.67, 2.67, 2.67], "N": [2.38, 2.49, 2.49, 2.69]}, "guest's Bader charge, e": 0.65, "guest's Bader volume, Å³": 5.7, "guest's moment, μB": 0.0, "relaxation volume, Å³": 12.6, "atoms around the guest (x y z from it, Å)": "Ta 0.76 -1.32 1.73; Ta -1.50 -1.20 -1.36; Ta 1.79 0.70 -1.36; N -0.28 0.49 -2.31; N -0.29 -2.47 0.13; N 2.28 -0.98 0.13; Ta 0.62 2.12 1.49; Ta -2.15 0.52 1.49; Ta -1.20 2.08 -1.17; N -0.28 0.48 2.63; Ta 1.46 -2.52 -1.08; N -2.98 -1.02 0.17; N 2.37 2.07 0.17", "strain energy of the fixed cell, eV": 0.1}}}, "compared": {"Ta-rich": {"lowest of these sites": {"r²SCAN": "Ta site", "PBEsol": "Ta site", "RPBE": "Ta site", "optB86b-vdW": "Ta site"}, "each route's highest saddle over the guest on its lowest site, eV": {"as an interstitial": {"r²SCAN": 7.05, "PBEsol": 6.84, "RPBE": 7.01, "optB86b-vdW": 6.76}, "by Ta vacancies": {"r²SCAN": 6.34, "PBEsol": 6.58, "RPBE": 5.82, "optB86b-vdW": 6.35}}, "lowest of these routes": {"r²SCAN": "by Ta vacancies", "PBEsol": "by Ta vacancies", "RPBE": "by Ta vacancies", "optB86b-vdW": "by Ta vacancies"}}, "N-rich": {"lowest of these sites": {"r²SCAN": "Ta site", "PBEsol": "Ta site", "RPBE": "Ta site", "optB86b-vdW": "Ta site"}, "each route's highest saddle over the guest on its lowest site, eV": {"as an interstitial": {"r²SCAN": 8.6, "PBEsol": 8.42, "RPBE": 8.19, "optB86b-vdW": 8.31}, "by Ta vacancies": {"r²SCAN": 4.79, "PBEsol": 4.99, "RPBE": 4.64, "optB86b-vdW": 4.8}}, "lowest of these routes": {"r²SCAN": "by Ta vacancies", "PBEsol": "by Ta vacancies", "RPBE": "by Ta vacancies", "optB86b-vdW": "by Ta vacancies"}}}, "run_times": ["r²SCAN relaxation of the perfect supercell, in our DFT code (108 atoms): 62 s on 16 vCPUs (AMD EPYC).", "r²SCAN single points at the full cutoff, on the fine mesh with a search for lower electronic states, and on the coarse mesh, in our DFT code, 5 runs (108 to 109 atoms): 356 to 1,573 s each on 32 vCPUs (AMD EPYC, Intel Xeon).", "single points in PBEsol, RPBE, optB86b-vdW, in our DFT code, 3 runs (108 to 109 atoms): 112 to 619 s each on 8 vCPUs (AMD EPYC, Intel Xeon).", "relaxations of a reference crystal or molecule in each functional, in our DFT code, 8 runs (1 to 9 atoms): 5 to 60 s each on 8 vCPUs (AMD EPYC).", "a search for single sites' forms with the learned potential PET-OMat-S 1.0, which only proposes structures (108 atoms): 73 s on 4 vCPUs (AMD EPYC).", "r²SCAN relaxations of one site, in our DFT code (108 atoms): 300 s on 8 vCPUs (Intel Xeon).", "a search for forms and paths with the learned potential PET-OMat-S 1.0, which only proposes structures (109 atoms): 993 s on 8 vCPUs (Intel Xeon).", "a stretch of the search for the lowest path, which is many r²SCAN relaxations and elastic bands, in our DFT code, 3 runs (109 atoms): 2 to 3,193 s each on 16 vCPUs (AMD EPYC)."]}